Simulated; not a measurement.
{"formula": "K2TlGdI6", "space_group": "C2", "property": "Mössbauer parameters", "of": {"nucleus": "155Gd"}, "method": {"name": "r²SCAN+rVV10", "program": "dft", "known_error": "In our tests its isomer shifts missed 17 measured ones by 0.02 mm/s on average, of a range of 0.7."}, "notes": ["The parameters are for atoms at rest. Velocities are for the γ ray of 86.5 keV. The coupling is eQVzz, for the ground level's tabulated quadrupole moment Q of +1270 mb (Stone, IAEA, INDC(NDS)-0833, 2021).", "The isomer shift is against a source in SmPd₃, from the density at the nucleus by a straight line that is fitted to the measured shifts of 17 sites. Thirteen of those sites are in closely related silicides, and none is in an oxide. In our tests on three metals, Vzz was 0.4 to 1.6 times the measured one.", "Spin–orbit coupling is left out, which can move the gradients at and beside Tl, Gd and I. In our tests it moved some heavy elements' by next to nothing, and Bi's in Bi₂Se₃ by over half.", "The gradients are those of the magnetic state, whose order, uneven filling of the orbitals or slight distortion can give a site a gradient or an asymmetry that the structure's symmetry forbids.", "The remaining notes are on the crystal's structure and ground state.", "Without spin–orbit coupling, the gap in r²SCAN+rVV10 of a halide of Tl or Pb is typically about 10% too narrow.", "With spin–orbit coupling a gap in r²SCAN+rVV10 is usually too narrow, so it needn't be nearer the real one than the gap without.", "r²SCAN+rVV10 can choose the wrong magnetic order, or give one to a crystal that really has none."], "caution": "The crystal's structure or ground state is in some doubt; see the notes after the results.", "values": {"sites": {"Gd": {"isomer_shift_mm_per_s": 0.54, "quadrupole_coupling_mm_per_s": 0.41, "Vzz_1e21_V_per_m2": 0.94, "asymmetry": 0.39, "Vzz_axis": "along b"}}}, "structure": {"cell": {"a": 8.471, "b": 14.512, "c": 8.024, "beta": 111.75}, "sites": [["K", "2a", 0, 0, 0], ["K", "2a", 0, 0.3334, 0], ["Tl", "2b", 0, 0.8435, 0.5], ["Gd", "2a", 0, 0.665, 0], ["I", "4c", 0.2112, 0.6651, 0.7604], ["I", "4c", 0.2363, 0.813, 0.2398], ["I", "4c", 0.2326, 0.5185, 0.2441]], "relaxed_in": "r²SCAN+rVV10", "starting_structure": "a calculated one, made by putting other elements into a structure from the Materials Project or the Crystallography Open Database and relaxing it with the learned potential PET-OMat"}, "ground_state": {"method": "r²SCAN+rVV10", "program": "dft", "energy_above_hull_meV_per_atom": 43, "magnetic_order": "ferromagnetic", "kind_of_order_is_decided_in_this_method": false}, "notes_on_the_results": {"notes": ["No hyperfine field is given, since in our tests at Eu and Gd its contact part was 3 to 8 times the whole measured field.", "The remaining notes are on the crystal's structure and ground state.", "The magnetic order is undecided, since the lowest states are too close to rank with confidence. The spins lie 8.0 Å or more apart and hardly couple, so they would be paramagnetic at all but the lowest temperatures."]}, "run_times": {"this_property": ["r²SCAN+rVV10 single point with electric field gradients (10 atoms, 96 k-points, spin-polarised): 65 s on 16 vCPUs (AMD EPYC)."]}}